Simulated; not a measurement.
{"formula": "Ca4Ir8As7", "space_group": "P2_1/m", "property": "surface energy and work function", "of": {"face": "(1 0 0)", "terminations": ["half a plane of Ca, with As at 0.54 Å beneath it as cut", "half a plane of Ca, with As at 0.79 Å beneath it as cut"]}, "method": {"name": "r²SCAN on a slab", "program": "dft", "known_error": "In our r²SCAN tests, work functions were 0.2 eV too low on average and up to 0.7 (37 faces of 16 crystals), and five elements' mean surface energies within 21% of measurement; compounds' are untested."}, "notes": ["The surface stress is rough: in our test on one face of a metal, it went from 0.8 to 1.9 N/m with the mesh and the thickness.", "The cut leaves half of one plane on each side, and a face that ends in a whole plane can have very different values.", "The slab's two sides differ, so its energy and stress are their means, and any pair of numbers is in the order of the terminations.", "The slab is bare and stoichiometric. A learned potential (PET-OMat) chose its cut and starting positions, from which r²SCAN relaxed it, with its middle held. A reconstruction may have been missed, and no other thickness was tried.", "The values leave out spin–orbit coupling."], "values": {"mean_surface_energy_J_per_m2": 1.05, "work_function_eV": [3.73, 3.28], "mean_tensile_surface_stress_averaged_over_directions_N_per_m": 0.7, "outer_atoms_move_out_from_slab_middle_A": [{"Ca": -0.17}, {"Ca": -0.22}]}, "structure": {"cell": {"a": 12.969, "b": 4.08, "c": 13.518, "beta": 98.28}, "sites": [["Ca", "2e", 0.0146, 0.25, 0.2094], ["Ca", "2e", 0.601, 0.25, 0.7029], ["Ca", "2e", 0.7139, 0.25, 0.0665], ["Ca", "2e", 0.7884, 0.25, 0.394], ["Ir", "2e", 0.0551, 0.25, 0.4521], ["Ir", "2e", 0.1646, 0.25, 0.7707], ["Ir", "2e", 0.2214, 0.25, 0.0997], ["Ir", "2e", 0.421, 0.25, 0.5019], ["Ir", "2e", 0.4854, 0.25, 0.9272], ["Ir", "2e", 0.5545, 0.25, 0.2198], ["Ir", "2e", 0.8417, 0.25, 0.639], ["Ir", "2e", 0.9246, 0.25, 0.9724], ["As", "2e", 0.0304, 0.25, 0.6282], ["As", "2e", 0.1089, 0.25, 0.9345], ["As", "2e", 0.2443, 0.25, 0.4202], ["As", "2e", 0.3477, 0.25, 0.7799], ["As", "2e", 0.4041, 0.25, 0.0851], ["As", "2e", 0.5599, 0.25, 0.3987], ["As", "2e", 0.809, 0.25, 0.8106]], "relaxed_in": "r²SCAN", "starting_structure": "a measured one from the Crystallography Open Database", "slab": {"atoms": 76, "thickness_A": 12.8, "surface_cell": {"a": 4.08, "b": 27.04, "gamma": 90.0}}}, "ground_state": {"method": "r²SCAN", "program": "dft", "energy_above_hull_meV_per_atom": 0, "magnetic_order": "none"}, "notes_on_the_results": {"notes": ["The cut breaks 16.3 Ca–As (2.88 to 3.45 Å), 5.4 Ir–As (2.36 to 2.41 Å) and 1.8 Ca–Ir (3.13 to 3.17 Å) bonds per nm², for the two new faces together.", "Another cut of this face gives 1.01 J/m², as the mean of its two sides."]}, "run_times": {"this_property": ["The learned potential PET-OMat, first guess at the structure, which DFT may not use (38 atoms): 16 s on 4 vCPUs (AMD EPYC).", "The learned potential PET-OMat, screening and relaxations of candidate slabs, 4 runs: from 1.9 min (at most 112 atoms, 1 face) to 5.8 min (at most 112 atoms, 8 faces) on 16 vCPUs (AMD EPYC), summing to 15 min.", "r²SCAN relaxation in a fixed cell, 7 runs (cell with vacuum): from 57 s (38 atoms, 27 k-points, 5 steps) to 9.0 min (76 atoms, 27 k-points, 7 steps) on 16 vCPUs, summing to 32 min.", "r²SCAN single point, 12 runs: from 70 s (38 atoms, 56 k-points, cell with vacuum) to 5.7 min (76 atoms, 56 k-points, cell with vacuum) on 16 vCPUs, summing to 32 min.", "Together these used 21 vCPU-hours.", "These runs were for 7 cuts of its faces together."]}}